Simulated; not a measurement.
{"film": "amorphous In–Zn oxide (In:Zn = 1:2)", "defect": "one added H", "method": "Plane-wave PAW DFT in VASP 6.6.1, with the potentials In_d, Ga_d_GW, Zn, O and H, at 450 eV, in a periodic amorphous cell of about 72 metal atoms, made self-consistent at the one k-point (¼, ¼, ¼). Each run begins with a rough one in PBEsol, which in a charged cell gives a BRMIX warning, as it starts from neutral atoms. Every run is a single point at a structure that r²SCAN relaxed in our DFT code, in a cell that a learned potential had quenched. A defect's structure is a minimum from a search about one site. It needn't be the lowest there, nor its charge the stable one. The cell has one defect for about 100 O, and a uniform background cancels any charge. Its O are matched to the perfect film's by the least movement, which also names any vacant site, and a distance from the defect is from the nearest of that site and its H. r²SCAN and LAK are meta-GGAs, and HSE06 is a screened hybrid. A quadrupole coupling, as NMR sees it, is C_Q = eQV_zz/h, where V_zz is the largest principal value in size of the electric field gradient at the nucleus, with the atoms at rest and no spin. η is that tensor's asymmetry, from 0 to 1, and near 1 the sign of C_Q means little. Q is 2.85783 for ²H, −25.58 for ¹⁷O, 772 for ¹¹⁵In, 107 for ⁷¹Ga and 122 for ⁶⁷Zn, in mb (Pyykkö, Mol. Phys. 116, 1328, 2018), the last good to 8%. The cores are frozen, so their polarisation is left out. The atoms described are any H, any hydroxyl's O, the nearest metal to any H on metal and, where electrons are trapped, the nearby metal or pair of metals whose spheres gain most s electrons in r²SCAN. Beside an H, those must also match the metals that hold the electrons in our DFT code. If that leaves no O or no metal, the most changed one is added, which is that within 4 Å whose 1s level the defect moves most, up or down. In, Ga and Zn count as bonded to O within 2.65, 2.35 and 2.5 Å, and to H within 2.45, 2.2 and 2.25, and H to O within 1.3.", "film's_making": "The film is modelled by 7 cubic, periodic and stoichiometric cells of 156 atoms, with no surface and no hydrogen of their own. A learned potential cooled each from a melt, at 10 K/ps from 1,900 to 700 K, at no pressure. 1 more of this film's cells was dropped for beginning to crystallise. r²SCAN relaxed the cells to zero pressure, though a cube keeps a shear stress of about 1 GPa, and aged them: it put a vacancy (neutral, and +2) or a proton at each O, or a hydride beside each metal atom, relaxed, undid that and relaxed again, and kept any form that was over 0.04 eV lower with no O–O or metal–metal bond. A wider search can still find lower ones. A sputtered or ALD film isn't made so, and its structure may differ.", "known_errors": "Against PySCF's r²SCAN with all electrons in 11 small molecules, the gradients at In, Ga and Zn were on average 10 to 12% too small with the usual potentials, and 2 to 4% with semicore ones, which free the next s and p shells. With either they were about 4% too small at O, and 3% too large at H. In four cells of amorphous InGaZnO₄, semicore potentials raised In's by 10%, Ga's by 9% and Zn's by 4%. No value here is corrected for that. In five defects' cells with the usual potentials, a cutoff of 600 eV or four k-points moved an element's in r²SCAN by under 1% on average. No larger cell was tried, and no second code has repeated a film.", "lab_check": "Against seven measured couplings of Zn, Ga and O in crystalline oxides and hydroxides, r²SCAN's median miss was 20%, which misses our bar of 15%, LAK's 20% and HSE06's 18%. r²SCAN's were 20 to 26% too small at three Ga, 43% at the one Zn, and up to 17% too large at three O. With semicore potentials, which we tried afterwards, its median miss was 18%. We found none at In or H, or in a film.", "series": "Quadrupole couplings: added H atoms in amorphous In–Zn oxide (In:Zn = 1:2)", "cell": {"name": "cell 3, site 97", "atoms_with_no_defect": "In24 Zn48 O84", "side_Å": 12.44, "film's_density_g/cm³": 6.17}, "charge": "+1", "hydrogen_is": "a hydroxyl", "atoms_within_4_Å_of_the_defect_or_described_below,_by_their_numbers_in_this_cell,_xyz_in_Å": "H 156: 0.00 0.00 0.00; O 120: -0.59 -0.76 0.07; O 127: 0.98 0.93 -1.44; Zn 30: -0.85 1.76 -1.50; Zn 42: 1.84 1.63 0.36; Zn 69: -2.40 -0.66 -1.04; Zn 28: -1.89 -1.00 1.67; In 17: 1.39 -1.09 -2.19; In 5: 0.55 -2.75 0.66; O 78: 0.55 2.29 1.71; O 149: 2.50 0.24 1.56; O 139: 2.09 -2.19 -0.62; O 111: -2.82 1.24 -1.33; In 12: 1.15 -0.29 3.15; O 119: -2.98 0.67 1.52; O 97: -0.95 -0.12 3.32; O 73: 1.59 -2.17 2.37; Zn 40: 3.25 -1.36 0.73; O 117: -3.06 -1.98 0.21; O 129: -1.18 -2.80 2.07; O 142: -0.74 -3.52 -0.80; O 74: -0.63 3.62 -1.10; In 21: -1.77 1.82 2.93; O 134: -2.30 -1.52 -2.82; O 107: -1.01 1.71 -3.46", "about_this_form": ["A wider search in r²SCAN has since found a lower form at this site and charge."], "nuclei": [{"nucleus": "²H of atom 156", "is": "a hydroxyl's H", "neighbours_(and_how_many_O_each_metal_has)": "nearest O at 0.968 and 1.97 Å; its O has Zn at 2.07 Å (5 O), Zn at 2.13 Å (4 O), In at 2.36 Å (6 O)", "C_Q_MHz": {"r²SCAN": 0.288, "LAK": 0.289, "HSE06": 0.29}, "η": {"r²SCAN": 0.05, "LAK": 0.05, "HSE06": 0.05}}, {"nucleus": "¹⁷O of atom 120", "is": "a hydroxyl's O", "neighbours_(and_how_many_O_each_metal_has)": "Zn at 2.07 Å (5 O), Zn at 2.13 Å (4 O), In at 2.36 Å (6 O); H at 0.968 Å", "from_the_defect_Å": 0.97, "in_the_perfect_film": "Zn at 1.97 Å (4 O), Zn at 2.02 Å (4 O), Zn at 2.12 Å (5 O), In at 2.44 Å (6 O)", "moved_from_there_Å": 0.7, "in_the_perfect_film_in_r²SCAN": {"C_Q_MHz": 2.68, "η": 0.49}, "C_Q_MHz": {"r²SCAN": -5.89, "LAK": -6.16, "HSE06": -5.96}, "η": {"r²SCAN": 0.43, "LAK": 0.38, "HSE06": 0.44}}, {"nucleus": "⁶⁷Zn of atom 69", "is": "the most changed metal within 4 Å", "neighbours": "O at 1.93, 1.97, 1.98 and 2.13 Å; nearest metal Zn at 2.78 Å", "from_the_defect_Å": 2.7, "in_the_perfect_film": "O at 1.96, 1.98, 1.98 and 2.02 Å; nearest metal Zn at 2.69 Å", "moved_from_there_Å": 0.28, "in_the_perfect_film_in_r²SCAN": {"C_Q_MHz": 11.3, "η": 0.9}, "C_Q_MHz": {"r²SCAN": 22.7, "LAK": 23.3, "HSE06": 23.2}, "η": {"r²SCAN": 0.63, "LAK": 0.63, "HSE06": 0.66}}], "other_atoms_within_4_Å": {"columns": "the atom (and its neighbours), its distance from the defect in Å, C_Q in MHz in the perfect film in r²SCAN, the same here in r²SCAN, LAK and HSE06, and η here in r²SCAN", "rows": ["O 127 (In2Zn2, was In2Zn3) 1.97 -1.70 -2.12 -2.01 -2.22 0.79", "Zn 30 (4 O) 2.46 -23.7 16.9 17.3 17.0 0.28", "Zn 42 (4 O) 2.48 22.2 19.0 19.3 19.4 0.87", "Zn 28 (5 O) 2.71 -16.7 24.3 25.2 24.6 0.64", "In 17 (5 O, was 6 O) 2.81 345 298 296 317 0.92", "In 5 (6 O, was 5 O) 2.88 285 262 262 276 0.52", "O 78 (In2Zn, was In3Zn) 2.91 -2.25 -2.06 -1.96 -2.10 0.57", "O 149 (InZn3) 2.95 -1.29 1.31 1.26 1.38 0.93", "O 139 (In2Zn) 3.09 1.83 -2.43 -2.21 -2.60 0.72", "O 111 (In2Zn2) 3.36 2.47 3.46 3.37 3.55 0.40", "In 12 (5 O) 3.37 213 241 238 254 0.20", "O 119 (In2Zn2) 3.41 -2.84 -3.41 -3.28 -3.52 0.69", "O 97 (In2Zn2) 3.46 2.21 1.73 1.67 1.84 0.36", "O 73 (In2Zn3) 3.58 3.15 3.07 2.88 3.23 0.33", "Zn 40 (5 O) 3.60 -11.5 -13.2 -13.5 -13.7 0.61", "O 117 (InZn3) 3.65 -2.57 -2.23 -2.14 -2.37 0.65", "O 129 (In2Zn2) 3.68 2.75 2.60 2.55 2.63 0.51", "O 142 (In3) 3.68 -5.66 -5.57 -5.25 -5.79 0.91", "O 74 (InZn2) 3.83 4.45 4.31 4.05 4.51 0.10", "In 21 (5 O, was 6 O) 3.88 214 218 217 227 0.27", "O 134 (In3Zn) 3.95 -2.44 2.35 2.18 2.46 0.92", "O 107 (In2Zn2) 3.99 2.19 2.50 2.42 2.62 0.64"]}, "run_times": ["r²SCAN ground state, with core levels and field gradients, in VASP, 2 runs (156 to 157 atoms): 632 to 751 s each on 16 vCPUs (AMD EPYC).", "LAK ground state, with core levels and field gradients, in VASP (157 atoms): 1,080 s on 16 vCPUs (AMD EPYC).", "HSE06 ground state, with core levels and field gradients, in VASP (157 atoms): 2,146 s on 16 vCPUs (AMD EPYC)."]}